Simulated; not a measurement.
{"series": "Wet etching by H₃PO₄, with 3 further water molecules: Si–OH, with OH or OSiH₃ on the centre", "what_changes": "the number of OSiH₃ groups on the centre", "about": "These values are gathered from the members' own records, and the series may have further members that aren't given here. A pair of members is compared in the methods that have both. The methods disagree on it if two put it in opposite orders, each by more than any stated margin, and it's otherwise too close to tell if one is within that margin. Signs are counted likewise. A percentage is null where the mean size is within the margin. Agreement between methods doesn't show that they're right.", "quantities": [{"quantity": "the free-energy barrier at 25 °C, in kJ/mol, as the largest rise from the separate reactants, their complex or an intermediate", "methods_and_checks": ["Each cluster is a free molecule, whose name gives the bond that breaks after a dash, or as atoms 1 and 2 of its SMILES, and one step's rate isn't a film's etch rate. The functionals' values are def2-TZVPD single points by PySCF 2.15.1, in SMD water unless another continuum is named, on B3LYP-D4's structures, which a learned potential proposed, and with B3LYP-D4's vibrations. Any CCSD(T) is Psi4 1.11's DLPNO, with MP2's correction to the basis limit and ωB97M-V's solvation. The separate reactants are the cluster alone, and the etchant with its waters, each at 1 mol/L but for water, which is pure. Every method's barrier is along the path whose top is the lowest found by ωB97M-V, though it may start from a minimum beside that path, and every method's highest free energy is on that same path, which needn't be the lowest by the other methods. These calculations missed their check against measurements. ωB97M-V's barriers are 13 kJ/mol (17%) off on average for molecules in water, and order 49 of 53 clearly different pairs rightly, but its differences are about as far off as the measured ones are large. Against films' etch rates it's 27 kJ/mol (30%) off for Si, Ge and their compounds, and 44 (54%) too low for metals' oxides. It orders only 24 of 35 clear pairs of films rightly, and wrongly makes nitride faster than silica in dilute HF, and Ge slower than Si in H₂O₂."], "members": [{"member": "Si(OH)₃–OH", "note": "Associative.", "ωB97M-V": 62.3, "PBE0-D3(BJ)": 56.8, "r²SCAN-D4": 52.1, "LC-ωPBE-D3(BJ)": 59.8, "CCSD(T)": 68.3, "ωB97M-V in C-PCM": 61.5}, {"member": "Si(OSiH₃)(OH)₂–OH", "note": "Associative.", "ωB97M-V": 54.3, "PBE0-D3(BJ)": 54.0, "r²SCAN-D4": 52.0, "LC-ωPBE-D3(BJ)": 54.8, "ωB97M-V in C-PCM": 49.6}, {"member": "Si(OSiH₃)₂(OH)–OH", "note": "Associative.", "ωB97M-V": 61.2, "PBE0-D3(BJ)": 61.6, "r²SCAN-D4": 60.7, "LC-ωPBE-D3(BJ)": 61.7, "ωB97M-V in C-PCM": 59.9}], "agreement": {"margin": 4.0, "all methods": {"on_each_member's_sign": {"agree": 3, "disagree": 0}, "on_each_pair's_order": {"agree": 1, "disagree": 0, "too_close_to_tell": 2}}, "PBE0-D3(BJ) against ωB97M-V": {"on_each_member's_sign": {"agree": 3, "disagree": 0}, "on_each_pair's_order": {"agree": 1, "disagree": 0, "too_close_to_tell": 2}, "mean_difference": -1.8, "mean_absolute_difference_as_percent_of_the_mean_size": 3.5, "mean_absolute_difference_in_changes_between_members_as_percent_of_their_mean_size": 73.7}, "r²SCAN-D4 against ωB97M-V": {"on_each_member's_sign": {"agree": 3, "disagree": 0}, "on_each_pair's_order": {"agree": 1, "disagree": 0, "too_close_to_tell": 2}, "mean_difference": -4.33, "mean_absolute_difference_as_percent_of_the_mean_size": 7.3, "mean_absolute_difference_in_changes_between_members_as_percent_of_their_mean_size": 121.2}, "LC-ωPBE-D3(BJ) against ωB97M-V": {"on_each_member's_sign": {"agree": 3, "disagree": 0}, "on_each_pair's_order": {"agree": 2, "disagree": 0, "too_close_to_tell": 1}, "mean_difference": -0.5, "mean_absolute_difference_as_percent_of_the_mean_size": 2.0, "mean_absolute_difference_in_changes_between_members_as_percent_of_their_mean_size": 37.5}, "ωB97M-V in C-PCM against ωB97M-V": {"on_each_member's_sign": {"agree": 3, "disagree": 0}, "on_each_pair's_order": {"agree": 2, "disagree": 0, "too_close_to_tell": 1}, "mean_difference": -2.27, "mean_absolute_difference_as_percent_of_the_mean_size": 3.8, "mean_absolute_difference_in_changes_between_members_as_percent_of_their_mean_size": 48.7}}}, {"quantity": "the path's highest free energy above the separate reactants at 25 °C, in kJ/mol", "methods_and_checks": ["Each cluster is a free molecule, whose name gives the bond that breaks after a dash, or as atoms 1 and 2 of its SMILES, and one step's rate isn't a film's etch rate. The functionals' values are def2-TZVPD single points by PySCF 2.15.1, in SMD water unless another continuum is named, on B3LYP-D4's structures, which a learned potential proposed, and with B3LYP-D4's vibrations. Any CCSD(T) is Psi4 1.11's DLPNO, with MP2's correction to the basis limit and ωB97M-V's solvation. The separate reactants are the cluster alone, and the etchant with its waters, each at 1 mol/L but for water, which is pure. Every method's barrier is along the path whose top is the lowest found by ωB97M-V, though it may start from a minimum beside that path, and every method's highest free energy is on that same path, which needn't be the lowest by the other methods. These calculations missed their check against measurements. ωB97M-V's barriers are 13 kJ/mol (17%) off on average for molecules in water, and order 49 of 53 clearly different pairs rightly, but its differences are about as far off as the measured ones are large. Against films' etch rates it's 27 kJ/mol (30%) off for Si, Ge and their compounds, and 44 (54%) too low for metals' oxides. It orders only 24 of 35 clear pairs of films rightly, and wrongly makes nitride faster than silica in dilute HF, and Ge slower than Si in H₂O₂."], "members": [{"member": "Si(OH)₃–OH", "ωB97M-V": 62.3, "PBE0-D3(BJ)": 56.8, "r²SCAN-D4": 52.1, "LC-ωPBE-D3(BJ)": 59.8, "CCSD(T)": 68.3, "ωB97M-V in C-PCM": 61.5}, {"member": "Si(OSiH₃)(OH)₂–OH", "ωB97M-V": 54.3, "PBE0-D3(BJ)": 54.0, "r²SCAN-D4": 52.0, "LC-ωPBE-D3(BJ)": 54.8, "ωB97M-V in C-PCM": 49.6}, {"member": "Si(OSiH₃)₂(OH)–OH", "ωB97M-V": 61.2, "PBE0-D3(BJ)": 61.6, "r²SCAN-D4": 60.7, "LC-ωPBE-D3(BJ)": 61.7, "ωB97M-V in C-PCM": 59.9}], "agreement": {"margin": 4.0, "all methods": {"on_each_member's_sign": {"agree": 3, "disagree": 0}, "on_each_pair's_order": {"agree": 1, "disagree": 0, "too_close_to_tell": 2}}, "PBE0-D3(BJ) against ωB97M-V": {"on_each_member's_sign": {"agree": 3, "disagree": 0}, "on_each_pair's_order": {"agree": 1, "disagree": 0, "too_close_to_tell": 2}, "mean_difference": -1.8, "mean_absolute_difference_as_percent_of_the_mean_size": 3.5, "mean_absolute_difference_in_changes_between_members_as_percent_of_their_mean_size": 73.7}, "r²SCAN-D4 against ωB97M-V": {"on_each_member's_sign": {"agree": 3, "disagree": 0}, "on_each_pair's_order": {"agree": 1, "disagree": 0, "too_close_to_tell": 2}, "mean_difference": -4.33, "mean_absolute_difference_as_percent_of_the_mean_size": 7.3, "mean_absolute_difference_in_changes_between_members_as_percent_of_their_mean_size": 121.2}, "LC-ωPBE-D3(BJ) against ωB97M-V": {"on_each_member's_sign": {"agree": 3, "disagree": 0}, "on_each_pair's_order": {"agree": 2, "disagree": 0, "too_close_to_tell": 1}, "mean_difference": -0.5, "mean_absolute_difference_as_percent_of_the_mean_size": 2.0, "mean_absolute_difference_in_changes_between_members_as_percent_of_their_mean_size": 37.5}, "ωB97M-V in C-PCM against ωB97M-V": {"on_each_member's_sign": {"agree": 3, "disagree": 0}, "on_each_pair's_order": {"agree": 2, "disagree": 0, "too_close_to_tell": 1}, "mean_difference": -2.27, "mean_absolute_difference_as_percent_of_the_mean_size": 3.8, "mean_absolute_difference_in_changes_between_members_as_percent_of_their_mean_size": 48.7}}}, {"quantity": "the free energy of the whole reaction with the neutral reagent, between separate molecules with no explicit water at 25 °C, in kJ/mol", "methods_and_checks": ["Each cluster is a free molecule, whose name gives the bond that breaks after a dash, or as atoms 1 and 2 of its SMILES, and one step's rate isn't a film's etch rate. The functionals' values are def2-TZVPD single points by PySCF 2.15.1, in SMD water unless another continuum is named, on B3LYP-D4's structures, which a learned potential proposed, and with B3LYP-D4's vibrations. Any CCSD(T) is Psi4 1.11's DLPNO, with MP2's correction to the basis limit and ωB97M-V's solvation. The separate reactants are the cluster alone, and the etchant with its waters, each at 1 mol/L but for water, which is pure.", "Against eight measured equilibria, ωB97M-V's net reactions are 28 kJ/mol (109%) too favourable for the four in which HF replaces a borate's OH, and 6 (47%) off on average for the rest."], "members": [{"member": "Si(OH)₃–OH", "ωB97M-V": 7.4, "PBE0-D3(BJ)": 7.0, "r²SCAN-D4": 8.4, "LC-ωPBE-D3(BJ)": 5.6, "CCSD(T)": 5.8, "ωB97M-V in C-PCM": 5.6}, {"member": "Si(OSiH₃)(OH)₂–OH", "ωB97M-V": 7.8, "PBE0-D3(BJ)": 7.1, "r²SCAN-D4": 9.9, "LC-ωPBE-D3(BJ)": 3.9, "CCSD(T)": 7.2, "ωB97M-V in C-PCM": 10.6}, {"member": "Si(OSiH₃)₂(OH)–OH", "ωB97M-V": 4.1, "PBE0-D3(BJ)": 3.3, "r²SCAN-D4": 6.6, "LC-ωPBE-D3(BJ)": -0.8, "CCSD(T)": 3.9, "ωB97M-V in C-PCM": 8.0}, {"member": "Si(OSiH₃)₃–OH", "ωB97M-V": 6.7, "PBE0-D3(BJ)": 6.6, "r²SCAN-D4": 9.1, "LC-ωPBE-D3(BJ)": 2.5, "CCSD(T)": 6.4, "ωB97M-V in C-PCM": 10.8}], "agreement": {"margin": 4.0, "all methods": {"on_each_member's_sign": {"agree": 1, "disagree": 0, "too_close_to_tell": 3}, "on_each_pair's_order": {"agree": 0, "disagree": 0, "too_close_to_tell": 6}}, "PBE0-D3(BJ) against ωB97M-V": {"on_each_member's_sign": {"agree": 3, "disagree": 0, "too_close_to_tell": 1}, "on_each_pair's_order": {"agree": 0, "disagree": 0, "too_close_to_tell": 6}, "mean_difference": -0.5, "mean_absolute_difference_as_percent_of_the_mean_size": 7.7, "mean_absolute_difference_in_changes_between_members_as_percent_of_their_mean_size": null}, "r²SCAN-D4 against ωB97M-V": {"on_each_member's_sign": {"agree": 4, "disagree": 0}, "on_each_pair's_order": {"agree": 0, "disagree": 0, "too_close_to_tell": 6}, "mean_difference": 2.0, "mean_absolute_difference_as_percent_of_the_mean_size": 30.8, "mean_absolute_difference_in_changes_between_members_as_percent_of_their_mean_size": null}, "LC-ωPBE-D3(BJ) against ωB97M-V": {"on_each_member's_sign": {"agree": 1, "disagree": 0, "too_close_to_tell": 3}, "on_each_pair's_order": {"agree": 0, "disagree": 0, "too_close_to_tell": 6}, "mean_difference": -3.7, "mean_absolute_difference_as_percent_of_the_mean_size": 56.9, "mean_absolute_difference_in_changes_between_members_as_percent_of_their_mean_size": null}, "CCSD(T) against ωB97M-V": {"on_each_member's_sign": {"agree": 3, "disagree": 0, "too_close_to_tell": 1}, "on_each_pair's_order": {"agree": 0, "disagree": 0, "too_close_to_tell": 6}, "mean_difference": -0.675, "mean_absolute_difference_as_percent_of_the_mean_size": 10.4, "mean_absolute_difference_in_changes_between_members_as_percent_of_their_mean_size": null}, "ωB97M-V in C-PCM against ωB97M-V": {"on_each_member's_sign": {"agree": 4, "disagree": 0}, "on_each_pair's_order": {"agree": 0, "disagree": 0, "too_close_to_tell": 6}, "mean_difference": 2.25, "mean_absolute_difference_as_percent_of_the_mean_size": 48.5, "mean_absolute_difference_in_changes_between_members_as_percent_of_their_mean_size": null}}}]}